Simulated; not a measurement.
{"formula": "Mg2CdSe3", "space_group": "Cc", "property": "point defect", "of": {"defect": "Mg vacancy", "site": ["Mg", "4a", 0, 0.0828, 0]}, "method": {"name": "r²SCAN+rVV10 supercell at one k-point, searched from several starting structures in PBEsol, corrected for its size, and set against HSE06's band edges", "program": "VASP 6.6.1, with our DFT code for the band edges and the permittivity, and pydefect 0.10.1 for the correction", "known_error": "This sort of defect wasn't checked systematically, but donors' levels deeper than 0.1 eV were 0.4 eV from measured ones on average, and anion vacancies' 0.6 eV, and localised holes were up to 0.8 eV too deep; formation energies were 0.5 eV off for Schottky and Frenkel pairs, nearly all in halides, and a like calculation of neutral oxygen vacancies was 0.8 eV off."}, "notes": ["At a charge of 0 or above, the vacancy's holes can bond the anions around it in many ways. So further starting structures brought those anions together, or moved one towards the empty site. The most promising new structures, if any, were also relaxed in r²SCAN+rVV10, and count where it finds them clearly lower. A still lower one isn't ruled out.", "The remaining notes are on the crystal's structure and ground state.", "The gap in r²SCAN+rVV10 is typically 20 to 30% too narrow, by our tests."], "caution": "Some of these results are doubtful; see the notes after them.", "structure": {"cell": {"a": 7.327, "b": 12.691, "c": 7.33, "beta": 109.48}, "sites": [["Mg", "4a", 0, 0.0828, 0], ["Mg", "4a", 0.0017, 0.2488, 0.5], ["Cd", "4a", 0.0019, 0.415, 0.001], ["Se", "4a", 0.3707, 0.0874, 0.1184], ["Se", "4a", 0.373, 0.2552, 0.6287], ["Se", "4a", 0.385, 0.4168, 0.129]], "relaxed_in": "r²SCAN+rVV10", "starting_structure": "a calculated one from the Alexandria database"}, "values": {"host_band_gap_eV": 2.88, "stable_charges": [2, -1, -2], "transition_levels": [{"charges": "+2/-1", "above_valence_band_eV": null, "below_conduction_band_eV": null}, {"charges": "-1/-2", "above_valence_band_eV": 1.78, "below_conduction_band_eV": 1.1, "kind": "hole localised at the defect"}], "formation_energy_with_fermi_level_at_valence_band_top_eV": {"+4": 1.92, "+3": 1.23, "+2": 1.12, "0": 2.7, "-1": 3.25, "-2": 5.03}, "formation_energy_with_fermi_level_in_mid_gap_eV": 1.8, "growth_for_these_energies": {"favours_the_defect": "most", "chemical_potentials_from_elements_at_0_K_eV": {"Mg": -2.88}, "in_equilibrium_with": ["the phases into which the crystal would decompose, in its place", "solid MgSe from the Materials Project", "solid MgSe₂ from the Materials Project"]}, "opposite_growth": {"chemical_potentials_from_elements_at_0_K_eV": {"Mg": -1.49}, "in_equilibrium_with": ["the phases into which the crystal would decompose, in its place", "elemental Cd", "solid CdSe from the Materials Project", "solid MgSe from the Materials Project"], "adds_to_formation_energy_eV": 1.39}, "unpaired_electrons": {"+2": 0, "-1": 1, "-2": 0}, "capture_of_a_carrier": {"charge_before": -1, "captures": "electron", "zero_phonon_line_eV": 1.1, "relaxation_energy_eV": 0.57, "mean_phonon_energy_meV": 24, "huang_rhys_factor": 24.0, "classical_barrier_to_nonradiative_capture_eV": 0.13, "emission_peak_if_radiative_eV": 0.54, "emission_width_at_300_K_eV": 0.42}}, "ground_state": {"method": "r²SCAN+rVV10", "program": "our DFT code", "energy_above_hull_meV_per_atom": 17, "magnetic_order": "none"}, "notes_on_the_results": {"notes": ["Charges from +4 to −2 were calculated, in a supercell of 48 atoms whose images lie 11.2 Å apart. There, at one mean-value k-point, away from Γ, VASP relaxed 52 defect structures with PBEsol, and then, with r²SCAN+rVV10, the best at each charge that the defect held. A relaxation stops, often at its first step in the second functional, once it is predicted to gain under 4 meV more in the first or 8 meV in the second, and that gain is counted. One that runs out of steps may have up to 50 meV left. The size correction (after Kumagai and Oba) uses a static permittivity of 7.5. Of two sites it is on the one that is lowest at a charge of −2, by 0.00 eV in PBEsol. Its other charges were started only there, and on another site its levels may differ.", "Aligned by the mean electrostatic potential, HSE06's valence-band top lies 0.31 eV below r²SCAN+rVV10's, and its conduction-band bottom 0.13 eV above r²SCAN+rVV10's, whose gap is 2.44 eV with the supercell's settings. Unless it is said below, a deep level stays put while those edges move, so its depth changes by that edge's shift.", "The level (+2/−1) isn't settled, since if the localised hole comes out too deep, it comes out too near the valence band. The crossing (+2/−2) doesn't depend on that, and lies 0.98 eV above the valence-band top. At the level (−1/−2) the hole is localised on a single Se (one with 1 Cd and 2 Mg neighbours). Its energy is taken from the orbital that it empties, in the distorted cell with that orbital filled, since r²SCAN would spread it out, and moves with the valence-band top from r²SCAN to HSE06.", "At a charge of −2, its 4 nearest Se (at first 2.56 Å away) move about 0.15 Å inwards. At a charge of +2, one Se atom nearby moves 3.2 Å, into the empty site, and then has 3 Se at 2.56 to 2.64 Å. At a charge of −1 the defect has the localised hole. 75% of its orbital is on one Se. The Se's 2 bonds to Mg, of 2.50 Å, lengthen by 0.10 Å, and its bond to Cd, of 2.58 Å, lengthens by 0.12 Å. The Se moves 0.40 Å relative to those neighbours.", "At a charge of 0 it or the atoms near it can rearrange, but the best such structure that was found misses being stable by 0.17 eV where it comes nearest: its 4 nearest Se (at first 2.56 Å away) move by 0.2 to 0.6 Å inwards, and two Se have formed a bond of 2.43 Å.", "These energies put the crystal 17 meV per atom above its competing phases of other formulas, which is within the functional's error, so it is taken as level with them, which narrows the chemical potentials' range or fixes them.", "At a charge of −1 the defect can capture an electron from the conduction-band bottom, which frees 1.10 eV. The atoms then move, by 5.4 amu^½ Å in mass-weighted distance, and give 0.57 eV to phonons, so the emission peaks at 0.54 eV. Of that relaxation, 0.16 eV is the correction for the cell's size, mostly for the ions' polarisation beyond it. The motion and its forces are only those within the cell. By the forces that set off that motion, the phonons' mean energy is 24 meV, and so the Huang–Rhys factor is 24. That makes the band 0.27 eV wide at half its height in the cold, and 0.42 eV at 300 K. The two states' parabolas cross 0.13 eV up, which is the classical barrier to capture without light. Any error in HSE06's gap passes into these energies. Stiff modes rule the phonons' mean energy, so the Huang–Rhys factor is a lower bound. In our tests in GaN, this method's emission peaks were 0.15 to 0.9 eV too low.", "These numbers aren't settled, and are only for information. Counted from the valence-band top, the runs put the level (+2/−1) at 0.71 eV.", "With the Fermi level less than 0.37 eV below the conduction-band bottom its energy is below zero, so it would form until it had pushed the Fermi level back.", "The size correction reaches 3.1 eV, so the energy at a charge of +4 and +3 is less sure. At a charge of +2 it has in effect become Se on Mg's site beside a vacancy of Se. No barrier to that change was calculated, so a plain vacancy may persist, with other levels. Only the nearest neighbours are listed, so longer bonds may be left out. HSE06 often makes so wide a gap too narrow, by a few tenths of an eV or, in the widest, by over 2 eV, so levels may lie further from one edge or both than is given, and one just inside the true gap may be missed. The edges' error also passes into the formation energies of charged states, and of those with a shallow or localised carrier."]}, "run_times": {"this_property": ["Our DFT code, r²SCAN single point, 2 runs (12 atoms): 19 s (36 k-points) and 56 s (5×5×5 k-mesh) on 4 vCPUs (Intel Xeon).", "Our DFT code, r²SCAN single point with band energies, 2 runs (12 atoms, 36 k-points): 28 s (bands at 13 k-points) and 73 s (bands at 78 k-points) on 4 vCPUs (Intel Xeon).", "Our DFT code, HSE06 single point with band energies (12 atoms, 36 k-points, bands at 1 k-point): 2.1 min on 16 vCPUs (AMD EPYC).", "Our DFT code, r²SCAN single point with band energies (12 atoms, 4×4×4 k-mesh, bands at 4 k-points): 20 s on 4 vCPUs (AMD EPYC).", "Our DFT code, r²SCAN DFPT Γ-point phonons, permittivity and Born charges with their ground state (12 atoms, 60 k-points, further k-points of its own for the field's response): 1.8 min on 16 vCPUs (AMD EPYC).", "pydefect, finite-size charge corrections, 52 runs: 2 to 4 s each on 4 vCPUs (AMD EPYC), summing to 2.0 min.", "Its runs, timed or not, include those on the perfect crystal, and any on an element, but not those behind its hull of competing phases."]}}